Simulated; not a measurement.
{"formula": "Cr2SeS3", "space_group": "P3m1", "property": "band gap and magnetic moments under pressure", "method": {"name": "r²SCAN+rVV10, from cells of slightly less and more volume with the shape and atoms relaxed, at 0 K", "program": "dft", "known_error": "In our tests of r²SCAN on nine mostly stiff crystals without moments, the gap's dE/d ln V was on average 1.0 eV from the measured one and its dE/dP 7 meV per GPa, though a soft crystal's error per GPa can be many times that, and those tests say nothing of a magnet's slopes."}, "notes": ["Its molecules, chains or layers are only weakly bound to one another, so the modulus, and any slope per GPa, is rough.", "The remaining notes are on the crystal's structure and ground state.", "Without a U, the gap in r²SCAN+rVV10 of a compound with moments on an open d shell can be several times too narrow.", "r²SCAN+rVV10 can choose the wrong magnetic order, or give one to a crystal that really has none."], "caution": "Some of these results are doubtful; see the notes after them.", "structure": {"cell": {"a": 3.165, "c": 12.323}, "sites": [["Cr", "1a", 0, 0, 0], ["Cr", "1a", 0, 0, 0.4839], ["Se", "1b", "1/3", "2/3", 0.6163], ["S", "1b", "1/3", "2/3", 0.3693], ["S", "1c", "2/3", "1/3", 0.117], ["S", "1c", "2/3", "1/3", 0.883]], "relaxed_in": "r²SCAN+rVV10", "starting_structure": "a calculated one from the Open Quantum Materials Database"}, "values": {"gap_slope_with_pressure_meV_per_GPa": 6.0, "gap_slope_with_log_volume_eV": -0.19, "least_direct_gap_slope_with_log_volume_eV": -0.85, "log_moment_slope_with_log_volume": 0.79, "hydrostatic_bulk_modulus_GPa": 31.3}, "ground_state": {"method": "r²SCAN+rVV10", "program": "dft", "energy_above_hull_meV_per_atom": 227, "band_gap_eV": 0.35, "magnetic_order": "antiferromagnetic"}, "notes_on_the_results": {"notes": ["With 1% less and more volume (steps of 0.01 in ln V), and the shape and atoms relaxed, in the same magnetic order, the pressure changes by +0.33 and −0.29 GPa, which is a bulk modulus of 31.3 GPa. Each 1% of volume changes a by 0.12% and c by 0.76%.", "The r²SCAN+rVV10 gap changes by +1 meV when squeezed and by −3 meV when stretched, so dE/d ln V is −0.19 eV and dE/dP is 6.0 meV per GPa. The two sides differ, so that slope is rough.", "The least direct gap changes by +8 meV when squeezed and by −9 meV when stretched, so its dE/d ln V is −0.85 eV and its dE/dP is 27.2 meV per GPa.", "The integral of the spin density's size, which is 0.77 μB per atom, changes by −0.83% when squeezed and by +0.75% when stretched, so d ln m/d ln V is 0.79.", "A slope of under 1 eV in the volume is within the method's error, so even its sign is unsure.", "The remaining notes are on the crystal's structure and ground state.", "A non-collinear magnetic order, of which none was calculated, is likely to be lower.", "In its magnetic order, a distortion strains the crystal by up to 0.5%, which is averaged out in the structure that is given."]}, "run_times": {"this_property": ["r²SCAN+rVV10 relaxation in a fixed cell, 9 runs (24 atoms, 100 k-points, spin-polarised): from 37 s (1 step) to 93 s (5 steps) on 16 vCPUs (AMD EPYC), summing to 10 min.", "r²SCAN+rVV10 single point with band energies, 3 runs (24 atoms, 100 k-points, bands at 33 k-points, spin-polarised): 47 to 71 s each on 16 vCPUs (AMD EPYC), summing to 2.8 min.", "Together these used 3.4 vCPU-hours."]}}